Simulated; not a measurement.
{"formula": "CeHS", "space_group": "P6_3/mmc", "property": "electric field gradients and quadrupole couplings", "method": {"name": "r²SCAN", "program": "dft", "known_error": "In our tests on 74 crystals, none a known magnet or with a U, 83 quadrupole couplings lay typically 10% from the measured ones, but small ones can be far off, and in four salts with nearly degenerate d orbitals Fe's Mössbauer splittings were mostly 1.6 to 3 times too large."}, "notes": ["The gradients are for atoms at rest. Vzz is the tensor's principal value of largest size. A coupling is the size of eQVzz/h, for the isotope's tabulated quadrupole moment Q (Stone, IAEA, INDC(NDS)-0833, 2021).", "Spin–orbit coupling is left out, which can move the gradients at and beside Ce. In our tests it moved some heavy elements' by next to nothing, and Bi's in Bi₂Se₃ by over half.", "The gradients are those of the magnetic state, whose order, uneven filling of the orbitals or slight distortion can give a site a gradient or an asymmetry that the structure's symmetry forbids. Where it makes a site's atoms differ, the largest is given. An NQR line leaves out the hyperfine field of that order, which would split it.", "Our tests had no ²H.", "The remaining notes are on the crystal's structure and ground state.", "r²SCAN leaves the 4f electron of trivalent Ce at the Fermi level, which can make an insulator a metal. A partly filled 4f shell has several states in r²SCAN, and a calculation can end in one that is up to 0.1 eV per atom above the lowest.", "Beside the open 4f shell of trivalent Ce, Eu or Yb, the gap in r²SCAN usually opens at the 4f levels, and was 4 to 8 times too narrow in our tests on five oxides.", "r²SCAN can choose the wrong magnetic order, or give one to a crystal that really has none."], "caution": "The crystal's structure or ground state is in some doubt; see the notes after the results.", "structure": {"cell": {"a": 3.987, "c": 7.575}, "sites": [["Ce", "2c", "1/3", "2/3", 0.25], ["H", "2d", "1/3", "2/3", 0.75], ["S", "2a", 0, 0, 0]], "relaxed_in": "r²SCAN", "starting_structure": "a calculated one from the Alexandria database"}, "values": {"sites": {"Ce": {"Vzz_1e21_V_per_m2": null}, "H": {"Vzz_1e21_V_per_m2": -0.42, "asymmetry": 0.0, "isotope": "2H", "quadrupole_coupling_size_MHz": 0.029, "highest_NQR_line_MHz": 0.022}, "S": {"Vzz_1e21_V_per_m2": 0.81, "asymmetry": 0.28, "Vzz_axis": "at 62° to its shortest bond (to Ce)", "isotope": "33S", "quadrupole_coupling_size_MHz": 1.36, "highest_NQR_line_MHz": 0.69}}}, "ground_state": {"method": "r²SCAN", "program": "dft", "energy_above_hull_meV_per_atom": 0, "magnetic_order": "ferromagnetic", "kind_of_order_is_decided_in_this_method": false}, "notes_on_the_results": {"notes": ["In 10²¹ V/m², Vzz comes out as +9.74 (asymmetry 0.12) at Ce. That isn't given as a value, since the f shell may be partly filled, and this calculation can't be relied on for which of its orbitals are filled.", "By Löwdin's projections, S's p orbital along the axis of Vzz holds 1.54 electrons, and the two across it 1.58 each on average. These counts move charge from anions to cations, so they compare only between sites with like neighbours, and to about 0.03 electron. In our tests an imbalance of under 0.2 electron followed the gradient poorly.", "The remaining notes are on the crystal's structure and ground state.", "The magnetic order is undecided, since the lowest states are too close to rank with confidence.", "The gap depends on the order: in r²SCAN and on the same k-points, another state, with opposed spins and no net moment, has a gap that is 0.23 eV wider.", "A distortion to a lower symmetry strains the crystal by up to 0.4% and shifts atoms by up to 0.02 Å, which is averaged out in the structure that is given."]}, "run_times": {"this_property": ["r²SCAN single point with electric field gradients (24 atoms, 96 k-points, spin-polarised): 90 s on 16 vCPUs (Intel Xeon).", "r²SCAN single point (24 atoms, 96 k-points, spin-polarised): 94 s on 16 vCPUs (Intel Xeon).", "Together these used 49 vCPU-minutes."]}}